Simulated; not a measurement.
{"formula": "Tl3ScPu2S6", "space_group": "C2/m", "property": "magnetic ground state among collinear orders", "method": {"name": "r²SCAN+rVV10", "program": "dft", "known_error": "On compounds of Ce, Yb and the actinides in our tests, it told rightly whether a magnet has a net moment or is an antiferromagnet in 29 of 41, and gave moments to 30 of 43 that have no magnetic order."}, "notes": ["The moments are spins alone, and a site's is that within a sphere whose radius is about 0.4 of its atom's shortest bond.", "A label such as S1 counts that element's sites, in the structure's order.", "The values with spin–orbit coupling rest on a further run, with no atom moved and the spins started along c. All the others leave it out. A small change in an actinide's spin doesn't show that the coupling matters little.", "A partly filled 5f shell has several states in r²SCAN, and a calculation can end in one that is up to 0.1 eV per atom above the lowest, with another gap and another ranking of the magnetic orders.", "The moments on plutonium are the spins alone, without the orbital moment, which opposes the spin and is usually as large or larger. The real moments on plutonium, and their order, may be quite different, or they may vanish. With five 5f electrons plutonium's real moment is about 1 μB at most, and with six it is zero, so a larger spin here doesn't mean a larger real moment.", "r²SCAN puts the filled 5f levels of plutonium too high and the empty ones too low, so the real gap may be much wider than r²SCAN's.", "With spin–orbit coupling a gap in r²SCAN+rVV10 is usually too narrow, so it needn't be nearer the real one than the gap without."], "caution": "Some of these results are doubtful; see the notes after them.", "values": {"magnetic_order": "antiferromagnetic", "kind_of_order_is_decided_in_this_method": true, "net_moment_μB_per_formula_unit": 0.0, "site_moments_μB": {"Pu": [4.7, -4.7], "S1": [0.04, -0.04], "S2": [0.04, -0.04, 0.0]}, "with_spin_orbit": {"sizes_of_spin_moments_μB": {"Pu": 4.51}}, "without_it_on_the_same_k_points": {"sizes_of_spin_moments_μB": {"Pu": 4.7}}}, "structure": {"cell": {"a": 6.937, "b": 11.973, "c": 7.73, "beta": 107.27}, "sites": [["Tl", "2a", 0, 0, 0], ["Tl", "4g", 0, 0.3304, 0], ["Sc", "2d", 0, 0.5, 0.5], ["Pu", "4h", 0, 0.1663, 0.5], ["S", "4i", 0.2516, 0, 0.7011], ["S", "8j", 0.223, 0.3424, 0.6959]], "relaxed_in": "r²SCAN+rVV10", "starting_structure": "a calculated one from the Alexandria database"}, "ground_state": {"method": "r²SCAN+rVV10", "program": "dft", "energy_above_hull_meV_per_atom": 9}, "notes_on_the_results": {"notes": ["By their coarse meshes of k-points, the list's energies can be several meV off.", "Spins are parallel out to 3.98 Å, and opposed in half of the Pu–Pu pairs at 4.01 Å.", "This is the lowest state found from 11 collinear starts. The list's distances and energies, per Pu, are from rougher runs with fewer k-points, on the structure relaxed from parallel spins. With the two compared states relaxed and with the full k-points, this state lies 4.5 meV per Pu below parallel spins. The list leaves out further states, from +0.4 up.", "In its magnetic order, a distortion shifts atoms by up to 0.02 Å, which is averaged out in the structure that is given.", "The ground state's band edges weren't searched for again with spin–orbit coupling, so its gap with that may be too wide."]}}